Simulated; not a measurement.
{"formula": "Na2MnS3", "space_group": "C2/m", "property": "effective masses", "method": {"name": "r²SCAN without spin–orbit coupling or phonons, as the bare bands' conductivity masses, averaged over each edge's carriers at 300 K", "program": "The DFT code and BoltzTraP2 26.3.1", "known_error": "We have no test on magnets, whose masses depend strongly on the functional."}, "notes": ["A carrier's mass is the harmonic mean over directions.", "The distance to the next band is the least at one k-point, among the states within 0.1 eV of the edge.", "The moments are held in their order, which a real crystal may have lost at 300 K. Another order, even of nearly the same energy, can halve or double a heavy mass.", "Coordinates of k are in the reciprocal axes of the conventional cell.", "The remaining notes are on the crystal's structure and ground state.", "r²SCAN can choose the wrong magnetic order, or give one to a crystal that really has none."], "caution": "Some of these results are doubtful; see the notes after them.", "values": {"electron_mass_mₑ": 2.7, "electron_masses_by_direction_mₑ": {"at 2° from [101]": 1.7, "along b": 2.6, "at 2° from [10−1]": 6.3}, "electron_density_of_states_mass_mₑ": 5.8, "effective_density_of_conduction_states_at_300_K_per_cm3": 3.5e+20, "conduction_bottom_at": "zone-boundary point k = (0.5, 0.5, 0)", "distance_to_the_next_conduction_band_of_its_spin_eV": 0.11, "hole_mass_mₑ": 1.3, "hole_masses_by_direction_mₑ": {"along a": 0.88, "along b": 0.98, "normal to the ab plane": 7.8}, "hole_density_of_states_mass_mₑ": 2.3, "effective_density_of_valence_states_at_300_K_per_cm3": 8.8e+19, "valence_top_at": "Γ", "distance_to_the_next_valence_band_of_its_spin_eV": 0.0}, "structure": {"cell": {"a": 6.344, "b": 11.012, "c": 6.825, "beta": 108.73}, "sites": [["Na", "2a", 0, 0, 0], ["Na", "2d", 0, 0.5, 0.5], ["Na", "4g", 0, 0.3462, 0], ["Mn", "4h", 0, 0.1678, 0.5], ["S", "4i", 0.1923, 0, 0.7037], ["S", "8j", 0.2406, 0.1899, 0.2967]], "relaxed_in": "r²SCAN", "starting_structure": "a calculated one from the Alexandria database"}, "ground_state": {"method": "r²SCAN", "program": "dft", "energy_above_hull_meV_per_atom": 12, "magnetic_order": "antiferromagnetic"}, "notes_on_the_results": {"notes": ["HSE06 puts the conduction bottom at zone-boundary point k = (0, 1, 0.5), so the electrons' masses may differ from these.", "The remaining notes are on the crystal's structure and ground state.", "Without a U, the gap in r²SCAN of a compound with moments on an open d shell can be several times too narrow."]}, "run_times": {"this_property": ["r²SCAN single point with band energies, 5 runs (12 atoms, 180 k-points, spin-polarised): from 15 s (bands at 77 k-points) to 60 s (bands at 320 k-points) on 16 vCPUs, summing to 2.8 min.", "BoltzTraP2, band interpolation and Boltzmann transport (12 atoms, 10 bands, 600 irreducible k-points): 8 s on 4 vCPUs (Intel Xeon).", "Together these used 45 vCPU-minutes."]}}